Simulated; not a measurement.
{"formula": "MgCdTe2", "space_group": "R3m", "property": "point defect", "of": {"defect": "Li on Mg's site"}, "method": {"name": "r²SCAN+rVV10 supercell at one k-point, searched from several starting structures in PBEsol, corrected for its size, and set against HSE06's band edges", "program": "VASP 6.6.1, with our DFT code for the band edges and the permittivity, and pydefect 0.10.1 for the correction", "known_error": "Twenty-four acceptors' levels were 0.26 eV from measured ones on average, and mostly too deep; formation energies were 0.5 eV off for Schottky and Frenkel pairs, nearly all in halides, and a like calculation of neutral oxygen vacancies was 0.8 eV off."}, "notes": ["Charges from +1 to −1 were calculated, in a supercell of 48 atoms whose images lie 12.1 Å apart. There, at one mean-value k-point, away from Γ, VASP relaxed eight defect structures with PBEsol, and then, with r²SCAN+rVV10, the best at each charge that the defect held. A relaxation stops, often at its first step in the second functional, once it is predicted to gain under 4 meV more in the first or 8 meV in the second, and that gain is counted. One that runs out of steps may have up to 50 meV left. The size correction (after Kumagai and Oba) uses a static permittivity of 8.6 to 8.7 by axis.", "Only the nearest neighbours are listed, so longer bonds may be left out.", "The remaining notes are on the crystal's structure and ground state.", "The gap in r²SCAN+rVV10 is typically 20 to 30% too narrow, by our tests.", "With spin–orbit coupling a gap in r²SCAN+rVV10 is usually too narrow, so it needn't be nearer the real one than the gap without."], "structure": {"cell": {"a": 4.585, "c": 22.399}, "sites": [["Mg", "3a", 0, 0, 0], ["Cd", "3a", 0, 0, 0.4986], ["Te", "3a", 0, 0, 0.3725], ["Te", "3a", 0, 0, 0.8755]], "relaxed_in": "r²SCAN+rVV10", "starting_structure": "a calculated one from the Alexandria database"}, "values": {"host_band_gap_eV": 2.22, "stable_charges": [0, -1], "transition_levels": [{"charges": "0/-1", "above_valence_band_eV": 0.11, "below_conduction_band_eV": 2.11, "kind": "shallow acceptor"}], "formation_energy_with_fermi_level_at_valence_band_top_eV": {"+1": 1.63, "0": 1.2, "-1": 1.31}, "formation_energy_with_fermi_level_in_mid_gap_eV": 0.2, "growth_for_these_energies": {"favours_the_defect": "most", "chemical_potentials_from_elements_at_0_K_eV": {"Li": -1.72, "Mg": -1.97}, "in_equilibrium_with": ["solid CdTe from the Materials Project", "solid Li₂Te from the Materials Project", "solid MgTe₂ from the Materials Project"]}}, "ground_state": {"method": "r²SCAN+rVV10", "program": "our DFT code", "energy_above_hull_meV_per_atom": 2, "magnetic_order": "none"}, "notes_on_the_results": {"notes": ["Aligned by the mean electrostatic potential, HSE06's valence-band top lies 0.25 eV below r²SCAN+rVV10's, and its conduction-band bottom 0.13 eV above r²SCAN+rVV10's, whose gap is 1.84 eV with the supercell's settings. These values leave out spin–orbit coupling, which narrows the ground state's gap by 0.26 eV. Unless it is said below, a deep level stays put while those edges move, so its depth changes by that edge's shift.", "The level (0/−1) is shallow: no deeper state of its hole was found by a search that began in PBEsol, and a hydrogen-like model with a calculated band mass of 0.59 free-electron masses binds it by roughly 0.11 eV. No positive state was found to be stable in the gap (though the crossing (+1/−1) lies only 0.16 eV inside the valence band).", "At a charge of −1, it has 4 Te at 2.73 Å, where Mg had 4 Te at 2.79 Å.", "At a charge of +1 it or the atoms near it can rearrange, but the best such structure that was found misses being stable by 0.43 eV where it comes nearest: it has 4 Te at 2.60 to 2.80 Å, where Mg had 4 Te at 2.79 Å, and lies 0.5 Å off the site, and 2 Te atoms have moved 0.9 Å off their sites.", "These energies put the crystal 2 meV per atom above its competing phases of other formulas, which is within the functional's error, so it is taken as level with them, which narrows the chemical potentials' range or fixes them.", "With the Fermi level less than 0.91 eV below the conduction-band bottom its energy is below zero, so it would form until it had pushed the Fermi level back."]}, "run_times": {"this_property": ["Our DFT code, r²SCAN single point, 2 runs (4 atoms): 4 s (64 k-points) and 8 s (256 k-points) on 4 vCPUs (AMD EPYC).", "Our DFT code, r²SCAN single point with band energies, 3 runs (4 atoms): from 4 s (196 k-points, bands at 4 k-points) to 11 s (64 k-points, bands at 68 k-points) on 4 vCPUs (AMD EPYC), summing to 20 s.", "Our DFT code, HSE06 single point (4 atoms, 64 k-points): 15 s on 16 vCPUs (AMD EPYC).", "Our DFT code, r²SCAN DFPT Γ-point phonons, permittivity and Born charges with their ground state (4 atoms, 108 k-points, 500-point k-mesh for the density and further k-points of its own for the field's response): 48 s on 4 vCPUs (AMD EPYC).", "pydefect, finite-size charge corrections, 7 runs: 2 s each on 4 vCPUs, summing to 14 s.", "Its runs, timed or not, include those on the perfect crystal, and any on an element, but not those behind its hull of competing phases."]}}